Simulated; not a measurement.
{"subject": "Diffusion of Al as an interstitial, or on a site beside an interstitial Si atom, at charge +1, along the Σ9 (221)[1-10] symmetric tilt boundary of Si (diamond)", "series": ["Interstitials diffusing along the Σ9 (221)[1-10] symmetric tilt boundary of Si (diamond), in which the moving element or its charge changes", "Diffusion of Al as an interstitial, or on a site beside an interstitial Si atom, at charge +1, along grain boundaries of Si (diamond), in which the boundary changes"], "method": "Plane-wave PAW r²SCAN, at a cutoff of 300 eV, with no spin–orbit coupling, zero-point energy, tunnelling or entropy. The periodic cell has 204 sites and one defect, 11.5 Å from its images. Its size is fixed, as are the atoms at its second boundary, 15.5 Å away. The perfect crystal's cell has 216 sites, and meshes that are about as dense. A learned potential proposed the defect's forms and the hops between them, some of several atoms at once, within about 4.5 Å of the boundary. An optimiser of ours then relaxed on r²SCAN's forces the forms that might be lowest, and the forms and saddles of the lowest routes, aiming at 0.03 eV/Å, on 4 k-points and with a Gaussian smearing of 0.01 eV. Those runs had no spin. Hops in which atoms pass from site to site in a ring round the cell were left out. Each relaxed hop was traced from end to end, in steps that move no atom by more than about 0.7 Å, so a short one may have no points but its ends and its top. No frequencies were calculated. Each energy is a single point on 4 k-points, with a search for lower electronic states, extrapolated from a smearing of 0.01 eV. In the hybrids that search is the program's lighter one. The other methods are such single points on r²SCAN's deciding structures, on 4 k-points, scaled to their own volume of Si: HSE06 (300 eV, lengths × 0.999), DD-PBE0 (300 eV, lengths × 1.0024) and PBEsol (300 eV, lengths × 0.9978). Lengths, charges and moments are r²SCAN's. DD-PBE0 is a dielectric-dependent hybrid, whose share of exact exchange, 0.085, is one over r²SCAN's electronic permittivity of the host. The cell's charge is fixed, on a uniform background, with no correction for its images. Levels are means over the k-points, counted from the perfect crystal's valence edge. One with little share near the defect is the host's. The cell's charge bends the bands, and so shifts them by tenths of an eV or more. A route is a chain of hops that carries Al on without end, at least partly along the named direction, and its migration barrier is its highest point over that defect's lowest form. A guest and its vacancy or extra atom travel together, within about half the cell's width, so routes on which they part are left out. Each migration barrier counts from the lowest state in its own cell, so where the boundary binds the mover it can have a higher one than the crystal and still carry more.", "known_errors": "In random cases with a gap, a second search, twice as hard and on another potential, changed the easiest direction's value by 0.14 eV on average (10% of the mean value), and by over 0.1 eV in 2 of 12, and the other direction's by 0.05 eV on average (3% of the mean value), and by over 0.1 eV in 1 of 10. In tests, mostly of metals' grain boundaries, a new search in a cell of about twice the area changed the easiest direction's value by 0.15 eV on average (8% of the mean value), and by over 0.1 eV in 7 of 12, and the other direction's by 0.13 eV on average (6% of the mean value), and by over 0.1 eV in 3 of 11. One ordered boundary or interface at 0 K isn't a real one, which is more disordered and has many routes.", "lab_check": "Too few measurements could be compared to pass or fail our migration barriers in semiconductors. The mean error of r²SCAN was 1.39 eV for 5 activation energies of guests in polycrystalline Si, two of them of one guest (51% of their size, with 4 of ours too low). A dopant's measured one includes the cost of forming the defect that carries it, which a migration barrier doesn't. Counted instead from the dopant on its site, as we did only afterwards, As's two values are 30 and 33% too low.", "clean_boundary": {"method": "r²SCAN", "crystal": "diamond", "sigma": 9, "disorientation_deg": 38.94, "energy_J_m2": 0.226, "excess_volume_A": 0.08, "roomiest_hole_radius_A": 2.63, "roomiest_hole_radius_in_the_bulk_A": 2.36, "repeat_in_coincidence_cells": 1, "found_by": "A search of 747 trials on interatomic potentials, ranked by the learned PET-MAD, varied the grains' slide, the boundary's number of atoms and its repeat, at the crystal's composition. r²SCAN relaxed the lowest candidates, and this is the lowest of those that ended soundly, or the simplest that ties with it."}, "gap_of_the_perfect_crystal_eV": {"r²SCAN": 0.77, "HSE06": 1.13, "DD-PBE0": 0.99, "PBEsol": 0.47}, "doubts": ["Some of these results are doubtful; see the notes after them."], "in_the_perfect_crystal": [{"defect": "Al as an interstitial, or on a site beside an interstitial Si atom", "searched": {"PET-MAD": {"starts": 78, "forms": 3, "paths": 33}, "r²SCAN": {"forms": 3, "paths": 1, "further_tops_looked_at": 1}}, "forms": [{"form": "A", "Al": {"neighbours_A": {"Si": [2.48, 2.48, 2.48, 2.48, 2.76, 2.76, 2.76, 2.76, 2.77, 2.77]}, "next_atom_beyond_those_A": 4.53, "Voronoi_volume_A3": 15.8, "from_the_nearest_Si_site_A": 2.35, "Bader_charge_e": 1.63}, "levels": {"r²SCAN": {"highest_filled": {"eV": 0.26, "share_near_the_defect": 0.41}, "lowest_empty": {"eV": 0.91, "share_near_the_defect": 0.12}}, "HSE06": {"highest_filled": {"eV": 0.42, "share_near_the_defect": 0.43}, "lowest_empty": {"eV": 1.27, "share_near_the_defect": 0.12}}}, "over_the_lowest_form_eV": {"r²SCAN": 0.0}}, {"form": "B", "Al": {"neighbours_A": {"Si": [2.35, 2.37, 2.56, 2.56, 2.56]}, "next_atom_beyond_those_A": 3.67, "Voronoi_volume_A3": 21.0, "from_the_nearest_Si_site_A": 0.33, "Bader_charge_e": 1.9}, "Si_atom_farthest_off_a_site": {"neighbours_A": {"Al": [2.37], "Si": [2.58, 2.58, 2.58, 2.59, 2.59, 2.59, 2.96, 2.96, 2.96]}, "next_atom_beyond_those_A": 4.36, "Voronoi_volume_A3": 16.0, "from_the_nearest_Si_site_A": 2.03}, "Al_to_that_A": 2.37, "host_atoms_well_off_their_sites": 1, "levels": {"r²SCAN": {"highest_filled": {"eV": -0.17, "share_near_the_defect": 0.05}, "lowest_empty": {"eV": 0.88, "share_near_the_defect": 0.19}}}, "over_the_lowest_form_eV": {"r²SCAN": 0.49}}], "main_hops": [{"hop": 1, "between_forms": ["A", "B"], "atoms_that_move_A": [["Al", 2.27], ["Si", 2.0]], "Al_at_the_top": {"neighbours_A": {"Si": [2.4, 2.51, 2.62, 2.71, 2.71, 2.72, 2.72, 2.98, 2.98]}, "next_atom_beyond_those_A": 3.27, "Voronoi_volume_A3": 17.6, "moment_muB": 0.15}, "levels": {"r²SCAN": {"highest_filled": {"eV": 0.17, "share_near_the_defect": 0.51}, "lowest_empty": {"eV": 0.54, "share_near_the_defect": 0.55}}, "HSE06": {"highest_filled": {"eV": 0.34, "share_near_the_defect": 0.54}, "lowest_empty": {"eV": 0.84, "share_near_the_defect": 0.57}}}, "top_over_its_two_ends_eV": {"r²SCAN": [1.21, 0.71]}, "top_over_the_lowest_form_eV": {"r²SCAN": 1.21}}], "lowest_route_in_any_direction": {"hops_in_a_repeat": 2, "repeat_A": 3.85, "highest_hop": 1, "migration_barrier_eV": {"r²SCAN": 1.21, "HSE06": 1.22, "DD-PBE0": 1.2, "PBEsol": 1.17}}}], "at_the_boundary": [{"defect": "Al as an interstitial, or on a site beside an interstitial Si atom", "searched": {"PET-MAD": {"starts": 174, "forms": 42, "paths": 251}, "r²SCAN": {"forms": 29, "paths": 4, "further_tops_looked_at": 26}}, "forms": [{"form": "A", "Al": {"height_A": 0.93, "neighbours_A": {"Si": [2.66, 2.68, 2.68, 2.78, 2.85, 2.85, 2.88, 3.1, 3.17, 3.17, 3.23, 3.23, 3.4]}, "next_atom_beyond_those_A": 4.36, "Voronoi_volume_A3": 19.8, "from_the_nearest_Si_site_A": 2.59}, "levels": {"r²SCAN": {"highest_filled": {"eV": -0.15, "share_near_the_defect": 0.31}, "lowest_empty": {"eV": 0.94, "share_near_the_defect": 0.23}}, "HSE06": {"highest_filled": {"eV": -0.11, "share_near_the_defect": 0.34}, "lowest_empty": {"eV": 1.3, "share_near_the_defect": 0.22}}}, "over_the_lowest_form_eV": {"r²SCAN": 0.0}}, {"form": "B", "Al": {"height_A": 0.78, "neighbours_A": {"Si": [2.64, 2.64, 2.64, 2.66, 2.76, 2.87, 2.87, 2.94, 3.04, 3.04, 3.09]}, "next_atom_beyond_those_A": 4.48, "Voronoi_volume_A3": 19.4, "from_the_nearest_Si_site_A": 2.58}, "levels": {"r²SCAN": {"highest_filled": {"eV": 0.01, "share_near_the_defect": 0.44}, "lowest_empty": {"eV": 0.93, "share_near_the_defect": 0.24}}}, "over_the_lowest_form_eV": {"r²SCAN": 0.16}}, {"form": "C", "Al": {"height_A": 0.71, "neighbours_A": {"Si": [2.36, 2.39, 2.51, 2.55, 2.57]}, "next_atom_beyond_those_A": 3.42, "Voronoi_volume_A3": 20.5, "from_the_nearest_Si_site_A": 0.38}, "Si_atom_farthest_off_a_site": {"height_A": 0.78, "neighbours_A": {"Al": [2.39], "Si": [2.59, 2.63, 2.65, 2.71, 2.79, 2.86, 3.09]}, "next_atom_beyond_those_A": 3.17, "Voronoi_volume_A3": 18.9, "from_the_nearest_Si_site_A": 2.01}, "Al_to_that_A": 2.39, "host_atoms_well_off_their_sites": 1, "levels": {"r²SCAN": {"highest_filled": {"eV": -0.27, "share_near_the_defect": 0.01}, "lowest_empty": {"eV": 0.86, "share_near_the_defect": 0.37}}}, "over_the_lowest_form_eV": {"r²SCAN": 1.01}}], "main_hops": [{"hop": 1, "between_forms": ["A", "B"], "atoms_that_move_A": [["Al", 2.19]], "Al_at_the_top": {"height_A": 0.84, "neighbours_A": {"Si": [2.57, 2.62, 2.63, 2.69, 2.71, 2.72, 2.73]}, "next_atom_beyond_those_A": 3.51, "Voronoi_volume_A3": 20.4, "moment_muB": 0.01}, "levels": {"r²SCAN": {"highest_filled": {"eV": 0.03, "share_near_the_defect": 0.5}, "lowest_empty": {"eV": 0.69, "share_near_the_defect": 0.49}}, "HSE06": {"highest_filled": {"eV": 0.17, "share_near_the_defect": 0.52}, "lowest_empty": {"eV": 0.95, "share_near_the_defect": 0.54}}}, "top_over_its_two_ends_eV": {"r²SCAN": [0.69, 0.53]}, "top_over_the_lowest_form_eV": {"r²SCAN": 0.69}}, {"hop": 2, "between_forms": ["A", "one that isn't listed"], "atoms_that_move_A": [["Al", 2.8], ["Si", 1.96]], "Al_at_the_top": {"height_A": 0.16, "neighbours_A": {"Si": [2.45, 2.52, 2.66, 2.66, 2.66, 2.71, 2.97, 3.03, 3.1]}, "next_atom_beyond_those_A": 3.65, "Voronoi_volume_A3": 18.9, "moment_muB": 0.21}, "levels": {"r²SCAN": {"highest_filled": {"eV": 0.18, "share_near_the_defect": 0.61}, "lowest_empty": {"eV": 0.52, "share_near_the_defect": 0.6}, "cell_moment_muB": 1.0}}, "top_over_the_lowest_form_eV": {"r²SCAN": 1.68}}, {"hop": 3, "between_forms": ["B", "C"], "atoms_that_move_A": [["Al", 2.55], ["Si", 1.99]], "Al_at_the_top": {"height_A": 0.77, "neighbours_A": {"Si": [2.47, 2.59, 2.64, 2.73, 2.8, 2.82, 2.95, 3.02, 3.07]}, "next_atom_beyond_those_A": 3.41, "Voronoi_volume_A3": 19.3, "moment_muB": 0.23}, "levels": {"r²SCAN": {"highest_filled": {"eV": 0.25, "share_near_the_defect": 0.6}, "lowest_empty": {"eV": 0.59, "share_near_the_defect": 0.55}, "cell_moment_muB": 1.0}, "HSE06": {"highest_filled": {"eV": 0.1, "share_near_the_defect": 0.6}, "lowest_empty": {"eV": 0.75, "share_near_the_defect": 0.63}}}, "top_over_its_two_ends_eV": {"r²SCAN": [1.67, 0.82]}, "top_over_the_lowest_form_eV": {"r²SCAN": 1.83}}], "lowest_route_along_[1-10]": {"hops_in_a_repeat": 2, "repeat_A": {"[1-10]": 3.85, "[11-4]": 0.0}, "highest_hop": 1, "migration_barrier_eV": {"r²SCAN": 0.69, "HSE06": 0.79, "DD-PBE0": 0.75, "PBEsol": 0.74}}, "lowest_route_along_[11-4]": {"hops_in_a_repeat": 8, "repeat_A": {"[1-10]": 7.7, "[11-4]": 11.55}, "highest_hop": 3, "migration_barrier_eV": {"r²SCAN": 1.83, "HSE06": 2.03, "DD-PBE0": 1.91, "PBEsol": 1.76}}}], "result": {"in the perfect crystal": {"migration_barrier_eV": {"r²SCAN": 1.21, "HSE06": 1.22, "DD-PBE0": 1.2, "PBEsol": 1.17}}, "along [1-10]": {"migration_barrier_eV": {"r²SCAN": 0.69, "HSE06": 0.79, "DD-PBE0": 0.75, "PBEsol": 0.74}}, "along [11-4]": {"migration_barrier_eV": {"r²SCAN": 1.83, "HSE06": 2.03, "DD-PBE0": 1.91, "PBEsol": 1.76}}, "easiest_direction_less_the_perfect_crystal_eV": {"r²SCAN": -0.52, "HSE06": -0.43, "DD-PBE0": -0.45, "PBEsol": -0.43}, "agreement": "The methods agree on the sign. In r²SCAN, HSE06, DD-PBE0 and PBEsol the migration barrier is lower along the boundary. They span 0.09 eV, or 17% of the largest. A charged cell gives no segregation energy, so this doesn't say whether the boundary carries more or less than the crystal. A barrier can be higher only because the defect is bound.", "log10_rates": {"about": "The common logarithm of (kT/h) exp(−E/kT), per second, with that migration barrier as E. The prefactor is assumed, and entropies and correlation are left out, so it may be off by a few powers of ten. It's for a defect that is already there.", "at_400_C": {"easiest direction": {"r²SCAN": 8.0, "HSE06": 7.2, "DD-PBE0": 7.5, "PBEsol": 7.6, "spread": 0.8}, "perfect crystal": {"r²SCAN": 4.1, "HSE06": 4.0, "DD-PBE0": 4.2, "PBEsol": 4.4, "spread": 0.4}}, "at_1000_C": {"easiest direction": {"r²SCAN": 10.7, "HSE06": 10.3, "DD-PBE0": 10.5, "PBEsol": 10.5, "spread": 0.4}, "perfect crystal": {"r²SCAN": 8.6, "HSE06": 8.6, "DD-PBE0": 8.7, "PBEsol": 8.8, "spread": 0.2}}}}, "structures": {"of": "Al as an interstitial, or on a site beside an interstitial Si atom, at the boundary, relaxed in r²SCAN", "cell_A": [[11.549, 0.0, 0.0], [0.0, 11.549, 0.0], [0.0, 0.0, 31.0026]], "boundary_at_z_A": 15.5, "symbols": "Si Si Si Si Si Si Si Si Si Si Si Si Si Si Si Si Si Si Si Si Si Si Si Si Si Si Si Si Si Si Si Si Si Si Si Si Si Si Si Si Si Si Si Si Si Si Si Si Si Si Si Si Si Si Si Si Si Si Si Si Si Si Si Si Si Si Si Si Si Si Si Si Si Si Si Si Si Si Si Si Si Si Si Si Si Si Si Si Si Si Si Si Si Si Si Si Si Si Si Si Si Si Si Si Si Si Si Si Si Si Si Si Si Si Si Si Si Si Si Si Si Si Si Si Si Si Si Si Si Si Si Si Si Si Si Si Si Si Si Si Si Si Si Si Si Si Si Si Si Si Si Si Si Si Si Si Si Si Si Si Si Si Si Si Si Si Si Si Si Si Si Si Si Si Si Si Si Si Si Si Si Si Si Si Si Si Si Si Si Si Si Si Si Si Si Si Si Si Si Si Si Si Si Si Al", "lowest_form_A": [[2.89, 6.93, 0.26], [0.96, 5.62, 0.68], [0.96, 10.05, 1.24], [2.89, 8.79, 1.65], [2.89, 3.01, 29.35], [0.96, 4.27, 29.76], [0.96, 11.39, 30.32], [2.89, 1.16, 30.74], [6.74, 6.93, 0.26], [4.81, 5.62, 0.68], [4.81, 10.05, 1.24], [6.74, 8.79, 1.65], [6.74, 3.01, 29.35], [4.81, 4.27, 29.76], [4.81, 11.39, 30.32], [6.74, 1.16, 30.74], [10.59, 6.93, 0.26], [8.66, 5.62, 0.68], [8.66, 10.05, 1.24], [10.59, 8.79, 1.65], [10.59, 3.01, 29.35], [8.66, 4.27, 29.76], [8.66, 11.39, 30.32], [10.59, 1.16, 30.74], [2.89, 1.54, 2.09], [0.96, 0.33, 2.7], [0.96, 4.84, 2.91], [2.89, 3.54, 3.33], [2.89, 8.05, 3.89], [0.96, 6.74, 4.31], [0.96, 11.22, 4.91], [2.89, 9.94, 5.3], [2.89, 2.89, 5.63], [0.96, 1.64, 6.19], [0.96, 6.09, 6.58], [2.89, 4.8, 7.01], [2.89, 9.31, 7.55], [0.96, 8.02, 7.94], [0.96, 0.98, 8.47], [2.89, 11.24, 8.91], [2.89, 4.15, 9.29], [0.96, 2.9, 9.85], [0.96, 7.39, 10.19], [2.89, 6.11, 10.57], [2.89, 10.57, 11.18], [0.96, 9.28, 11.61], [0.95, 2.24, 12.16], [2.89, 0.94, 12.62], [2.89, 5.46, 12.79], [0.91, 4.28, 13.38], [0.95, 8.52, 13.84], [2.89, 7.27, 14.26], [2.89, 0.06, 14.84], [0.93, 10.35, 15.26], [0.93, 4.63, 15.76], [2.89, 5.92, 16.17], [2.89, 1.45, 16.79], [0.95, 2.76, 17.16], [0.95, 9.99, 17.61], [2.89, 11.16, 18.24], [2.89, 6.7, 18.41], [0.96, 7.99, 18.84], [0.97, 3.5, 19.41], [2.89, 4.8, 19.82], [2.89, 0.32, 20.44], [0.96, 1.6, 20.81], [0.96, 8.65, 21.15], [2.89, 9.9, 21.71], [2.89, 5.46, 22.1], [0.96, 6.75, 22.54], [0.96, 2.24, 23.06], [2.89, 3.52, 23.46], [2.89, 10.56, 23.99], [0.96, 0.31, 24.42], [0.96, 7.4, 24.81], [2.89, 8.65, 25.38], [2.89, 4.16, 25.7], [0.96, 5.44, 26.09], [0.96, 0.96, 26.69], [2.89, 2.27, 27.11], [2.89, 9.31, 27.68], [0.96, 10.61, 28.1], [0.96, 6.1, 28.3], [2.89, 7.3, 28.91], [6.74, 1.53, 2.09], [4.81, 0.33, 2.7], [4.81, 4.84, 2.91], [6.74, 3.54, 3.33], [6.74, 8.05, 3.89], [4.81, 6.74, 4.31], [4.81, 11.22, 4.91], [6.74, 9.94, 5.3], [6.74, 2.89, 5.63], [4.81, 1.64, 6.19], [4.81, 6.09, 6.58], [6.74, 4.79, 7.02], [6.73, 9.31, 7.54], [4.81, 8.02, 7.94], [4.81, 0.98, 8.47], [6.74, 11.24, 8.91], [6.74, 4.15, 9.3], [4.81, 2.89, 9.85], [4.81, 7.39, 10.19], [6.75, 6.12, 10.56], [6.74, 10.59, 11.18], [4.82, 9.28, 11.61], [4.83, 2.24, 12.16], [6.74, 0.94, 12.6], [6.8, 5.48, 12.78], [4.86, 4.29, 13.38], [4.82, 8.52, 13.84], [6.75, 7.28, 14.26], [6.74, 0.15, 14.82], [4.84, 10.35, 15.26], [4.84, 4.63, 15.76], [6.77, 5.94, 16.2], [6.74, 1.49, 16.75], [4.82, 2.76, 17.16], [4.83, 9.99, 17.61], [6.74, 11.22, 18.21], [6.75, 6.71, 18.42], [4.82, 7.99, 18.84], [4.81, 3.5, 19.41], [6.74, 4.8, 19.82], [6.74, 0.32, 20.43], [4.81, 1.6, 20.81], [4.81, 8.65, 21.15], [6.74, 9.91, 21.71], [6.74, 5.45, 22.1], [4.81, 6.75, 22.54], [4.81, 2.24, 23.06], [6.74, 3.52, 23.46], [6.74, 10.56, 23.99], [4.81, 0.31, 24.42], [4.81, 7.4, 24.81], [6.74, 8.66, 25.37], [6.74, 4.16, 25.7], [4.81, 5.44, 26.09], [4.81, 0.96, 26.69], [6.74, 2.27, 27.11], [6.74, 9.31, 27.68], [4.81, 10.61, 28.1], [4.81, 6.1, 28.3], [6.74, 7.3, 28.91], [10.59, 1.53, 2.09], [8.66, 0.33, 2.7], [8.66, 4.83, 2.9], [10.59, 3.54, 3.33], [10.59, 8.05, 3.89], [8.66, 6.74, 4.31], [8.66, 11.22, 4.92], [10.59, 9.94, 5.3], [10.59, 2.89, 5.63], [8.66, 1.64, 6.19], [8.66, 6.09, 6.58], [10.59, 4.79, 7.02], [10.59, 9.31, 7.54], [8.66, 8.03, 7.93], [8.66, 0.99, 8.47], [10.59, 11.24, 8.91], [10.58, 4.15, 9.3], [8.66, 2.89, 9.86], [8.66, 7.41, 10.17], [10.58, 6.12, 10.56], [10.59, 10.59, 11.18], [8.66, 9.28, 11.6], [8.66, 2.23, 12.16], [10.58, 0.94, 12.6], [10.53, 5.48, 12.78], [8.66, 4.23, 13.41], [8.66, 8.55, 13.84], [10.57, 7.28, 14.26], [10.58, 0.15, 14.82], [8.66, 10.39, 15.25], [8.66, 4.6, 15.76], [10.55, 5.94, 16.2], [10.58, 1.49, 16.75], [8.66, 2.76, 17.16], [8.66, 10.01, 17.6], [10.58, 11.22, 18.21], [10.58, 6.71, 18.42], [8.66, 8.01, 18.85], [8.66, 3.49, 19.4], [10.58, 4.8, 19.82], [10.58, 0.32, 20.43], [8.66, 1.61, 20.82], [8.66, 8.66, 21.15], [10.59, 9.91, 21.71], [10.59, 5.45, 22.1], [8.66, 6.75, 22.53], [8.66, 2.24, 23.06], [10.59, 3.52, 23.46], [10.59, 10.56, 23.99], [8.66, 0.31, 24.42], [8.66, 7.4, 24.81], [10.59, 8.66, 25.37], [10.59, 4.16, 25.7], [8.66, 5.44, 26.09], [8.66, 0.96, 26.69], [10.59, 2.27, 27.11], [10.59, 9.31, 27.68], [8.66, 10.61, 28.1], [8.66, 6.1, 28.3], [10.59, 7.3, 28.91], [2.89, 2.92, 14.57]], "top_of_the_easiest_route_A": [[2.89, 6.93, 0.26], [0.96, 5.62, 0.68], [0.96, 10.05, 1.24], [2.89, 8.79, 1.65], [2.89, 3.01, 29.35], [0.96, 4.27, 29.76], [0.96, 11.39, 30.32], [2.89, 1.16, 30.74], [6.74, 6.93, 0.26], [4.81, 5.62, 0.68], [4.81, 10.05, 1.24], [6.74, 8.79, 1.65], [6.74, 3.01, 29.35], [4.81, 4.27, 29.76], [4.81, 11.39, 30.32], [6.74, 1.16, 30.74], [10.59, 6.93, 0.26], [8.66, 5.62, 0.68], [8.66, 10.05, 1.24], [10.59, 8.79, 1.65], [10.59, 3.01, 29.35], [8.66, 4.27, 29.76], [8.66, 11.39, 30.32], [10.59, 1.16, 30.74], [2.88, 1.54, 2.09], [0.96, 0.33, 2.69], [0.96, 4.83, 2.9], [2.88, 3.54, 3.32], [2.88, 8.04, 3.89], [0.96, 6.74, 4.31], [0.96, 11.22, 4.91], [2.88, 9.94, 5.3], [2.88, 2.89, 5.62], [0.96, 1.63, 6.17], [0.96, 6.09, 6.58], [2.88, 4.8, 7.01], [2.88, 9.3, 7.54], [0.95, 8.02, 7.94], [0.96, 0.97, 8.44], [2.88, 11.24, 8.9], [2.88, 4.15, 9.28], [0.95, 2.9, 9.79], [0.95, 7.39, 10.18], [2.88, 6.11, 10.57], [2.88, 10.56, 11.17], [0.96, 9.27, 11.6], [0.95, 2.27, 12.1], [2.9, 0.92, 12.61], [2.9, 5.46, 12.79], [0.89, 4.36, 13.32], [0.97, 8.53, 13.84], [2.89, 7.27, 14.26], [2.99, 0.02, 14.86], [0.98, 10.37, 15.26], [0.93, 4.68, 15.76], [2.9, 5.93, 16.18], [2.96, 1.42, 16.84], [1.0, 2.77, 17.19], [0.98, 9.99, 17.61], [2.92, 11.13, 18.27], [2.9, 6.7, 18.42], [0.97, 7.99, 18.85], [0.98, 3.52, 19.45], [2.91, 4.81, 19.83], [2.91, 0.32, 20.46], [0.98, 1.6, 20.82], [0.97, 8.65, 21.15], [2.9, 9.9, 21.73], [2.9, 5.46, 22.11], [0.97, 6.75, 22.54], [0.97, 2.24, 23.07], [2.9, 3.52, 23.46], [2.89, 10.56, 24.0], [0.97, 0.31, 24.43], [0.97, 7.4, 24.82], [2.89, 8.65, 25.38], [2.89, 4.16, 25.7], [0.97, 5.44, 26.09], [0.97, 0.96, 26.7], [2.89, 2.27, 27.11], [2.89, 9.31, 27.68], [0.96, 10.61, 28.1], [0.96, 6.1, 28.31], [2.89, 7.3, 28.91], [6.73, 1.53, 2.09], [4.81, 0.33, 2.69], [4.81, 4.83, 2.9], [6.73, 3.54, 3.33], [6.73, 8.05, 3.89], [4.81, 6.74, 4.3], [4.8, 11.22, 4.91], [6.73, 9.94, 5.3], [6.73, 2.89, 5.63], [4.81, 1.64, 6.19], [4.81, 6.09, 6.58], [6.73, 4.79, 7.02], [6.72, 9.31, 7.54], [4.8, 8.02, 7.94], [4.81, 0.98, 8.47], [6.73, 11.24, 8.91], [6.72, 4.14, 9.3], [4.8, 2.88, 9.86], [4.81, 7.39, 10.19], [6.73, 6.11, 10.58], [6.74, 10.58, 11.18], [4.82, 9.27, 11.6], [4.82, 2.23, 12.17], [6.74, 0.93, 12.6], [6.73, 5.43, 12.79], [4.8, 4.23, 13.41], [4.84, 8.5, 13.83], [6.76, 7.25, 14.25], [6.77, 0.15, 14.83], [4.92, 10.3, 15.28], [4.81, 4.6, 15.76], [6.73, 5.92, 16.19], [6.76, 1.49, 16.76], [4.85, 2.76, 17.17], [4.86, 9.98, 17.63], [6.77, 11.22, 18.22], [6.76, 6.7, 18.42], [4.83, 7.98, 18.86], [4.83, 3.5, 19.42], [6.76, 4.8, 19.83], [6.76, 0.32, 20.44], [4.83, 1.61, 20.82], [4.82, 8.65, 21.16], [6.74, 9.91, 21.72], [6.75, 5.45, 22.1], [4.82, 6.75, 22.54], [4.82, 2.24, 23.07], [6.75, 3.52, 23.46], [6.74, 10.56, 23.99], [4.82, 0.31, 24.43], [4.82, 7.4, 24.82], [6.74, 8.66, 25.38], [6.74, 4.16, 25.7], [4.82, 5.44, 26.09], [4.82, 0.96, 26.7], [6.74, 2.27, 27.11], [6.74, 9.31, 27.68], [4.82, 10.61, 28.1], [4.82, 6.1, 28.31], [6.74, 7.31, 28.91], [10.58, 1.53, 2.09], [8.66, 0.33, 2.7], [8.66, 4.83, 2.9], [10.58, 3.54, 3.33], [10.58, 8.04, 3.89], [8.65, 6.74, 4.3], [8.66, 11.22, 4.91], [10.58, 9.94, 5.3], [10.58, 2.89, 5.63], [8.66, 1.63, 6.19], [8.65, 6.09, 6.58], [10.57, 4.8, 7.0], [10.58, 9.3, 7.54], [8.64, 8.03, 7.93], [8.65, 0.98, 8.47], [10.58, 11.24, 8.9], [10.56, 4.15, 9.28], [8.65, 2.89, 9.86], [8.64, 7.41, 10.17], [10.56, 6.13, 10.54], [10.59, 10.59, 11.18], [8.66, 9.29, 11.6], [8.66, 2.23, 12.16], [10.59, 0.95, 12.58], [10.49, 5.51, 12.76], [8.64, 4.23, 13.41], [8.66, 8.56, 13.85], [10.58, 7.3, 14.27], [10.64, 0.18, 14.81], [8.7, 10.4, 15.24], [8.65, 4.61, 15.76], [10.54, 5.96, 16.2], [10.61, 1.5, 16.75], [8.68, 2.76, 17.16], [8.69, 10.02, 17.6], [10.62, 11.22, 18.21], [10.58, 6.72, 18.43], [8.67, 8.02, 18.85], [8.68, 3.49, 19.41], [10.59, 4.81, 19.83], [10.6, 0.32, 20.43], [8.68, 1.61, 20.82], [8.67, 8.66, 21.15], [10.6, 9.91, 21.71], [10.6, 5.46, 22.1], [8.67, 6.75, 22.54], [8.67, 2.24, 23.06], [10.6, 3.52, 23.46], [10.59, 10.56, 23.99], [8.67, 0.31, 24.42], [8.67, 7.4, 24.82], [10.59, 8.66, 25.38], [10.59, 4.16, 25.7], [8.67, 5.44, 26.09], [8.67, 0.96, 26.7], [10.59, 2.27, 27.11], [10.59, 9.31, 27.68], [8.66, 10.61, 28.1], [8.66, 6.1, 28.31], [10.59, 7.31, 28.91], [1.83, 2.37, 14.66]]}, "notes_on_the_results": {"doubts": ["For Al as an interstitial, or on a site beside an interstitial Si atom, in the perfect crystal: the final single point at its highest point in any direction is magnetic, which lowers it by 0.11 eV in r²SCAN, and it wasn't relaxed in that state."]}, "run_times": ["search for forms and paths on the learned potential PET-MAD (205 atoms): 6,196 s on 16 vCPUs (AMD EPYC 9755).", "r²SCAN relaxations of forms, paths and saddles in the DFT code, 49 runs (205 atoms): 15 to 146 s each on one H100.", "search for forms and paths on the learned potential PET-MAD, 8 runs (205 to 217 atoms): 2 to 1,611 s each on 8 vCPUs (AMD EPYC, AMD EPYC 9755, Intel Xeon).", "r²SCAN single point, with a search for lower electronic states, in the DFT code, 11 runs (204 to 217 atoms): 214 to 1,833 s each on 8 vCPUs (AMD EPYC, AMD EPYC 9755).", "HSE06 stresses of the perfect crystal, for its lattice, in the DFT code (2 atoms): 7 s on 16 vCPUs (AMD EPYC).", "HSE06 single point, with a search for lower electronic states, in the DFT code, 5 runs (204 to 216 atoms): 25 to 121 s each on one H100.", "r²SCAN electronic permittivity of the perfect crystal (2 atoms): 3 s on 16 vCPUs (AMD EPYC).", "DD-PBE0 stresses of the perfect crystal, for its lattice, in the DFT code (2 atoms): 12 s on 16 vCPUs (AMD EPYC).", "DD-PBE0 single point, with a search for lower electronic states, in the DFT code, 5 runs (204 to 217 atoms): 24 to 166 s each on one H100.", "PBEsol stresses of the perfect crystal, for its lattice, in the DFT code (2 atoms): 3 s on 16 vCPUs (AMD EPYC).", "PBEsol single point, with a search for lower electronic states, in the DFT code, 7 runs (204 to 217 atoms): 182 to 903 s each on 8 vCPUs (AMD EPYC, AMD EPYC 9755).", "r²SCAN band edges of the perfect crystal (2 atoms): 3 s on 16 vCPUs (AMD EPYC).", "HSE06 band edges of the perfect crystal (2 atoms): 5 s on 16 vCPUs (AMD EPYC).", "DD-PBE0 band edges of the perfect crystal (2 atoms): 5 s on 16 vCPUs (AMD EPYC).", "PBEsol band edges of the perfect crystal (2 atoms): 3 s on 16 vCPUs (AMD EPYC).", "r²SCAN relaxations of forms, paths and saddles in the DFT code, 15 runs (217 atoms): 162 to 1,382 s each on 8 vCPUs (AMD EPYC, Intel Xeon).", "HSE06 single point, with a search for lower electronic states, in the DFT code, 2 runs (217 atoms): 24 to 36 s each on one H200.", "DD-PBE0 single point, with a search for lower electronic states, in the DFT code, 2 runs (216 to 217 atoms): 28 to 45 s each on one H200."]}